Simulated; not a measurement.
{"formula": "FeAu3O6", "space_group": "C2/m", "property": "refractive index and optical absorption", "method": {"name": "r²SCAN+U by independent particles, moved to HSE06's gap, without excitons, local fields, phonons or spin–orbit coupling", "program": "dft", "known_error": "We have no test on magnets, and in our tests on 54 other crystals with direct gaps over 1.2 eV, it missed the refractive index measured below the gap by 3% on average."}, "notes": ["The onsets share the error of HSE06's gap. In our tests on 44 magnetic insulators of 3d metals, HSE06 missed the measured gap, mostly an edge of absorption, by 0.7 eV on average, and was usually too wide.", "The remaining notes are on the crystal's structure and ground state.", "In our tests on oxides, the gap in r²SCAN with a U missed measured ones by 0.5 eV on average, and was about as often too wide as too narrow.", "r²SCAN+U can choose the wrong magnetic order, or give one to a crystal that really has none."], "caution": "Some of these results are doubtful; see the notes after them.", "structure": {"cell": {"a": 9.36, "b": 6.309, "c": 4.382, "beta": 90.78}, "sites": [["Fe", "2a", 0, 0, 0], ["Au", "2b", 0, 0.5, 0], ["Au", "4f", 0.25, 0.25, 0.5], ["O", "4i", 0.1721, 0, 0.7172], ["O", "8j", 0.0837, 0.2486, 0.217]], "relaxed_in": "r²SCAN+U (U = 2.5 eV on Fe)", "starting_structure": "a guess, made by putting other elements into another crystal's structure, and relaxing or resizing it with learned potentials"}, "values": {"refractive_index_at_long_wavelengths": 2.56, "electronic_permittivity": 6.56, "refractive_index_at_589_nm": 2.76, "refractive_index_at_589_nm_by_polarisation": {"at 44° from a": 2.36, "along b": 2.94, "at 45° from c": 2.94}, "birefringence_at_long_wavelengths": 0.498, "birefringence_at_589_nm": 0.586, "abbe_number": null, "onset_of_direct_absorption_at_1_per_μm_eV": 2.69, "onset_above_band_gap_eV": 0.36, "onset_of_direct_absorption_at_10_per_μm_eV": 3.22, "direct_absorption_at_589_nm_per_μm": 0, "efficiency_of_an_ideal_solar_cell_0.5_μm_thick_by_direct_absorption_percent": 8.5}, "ground_state": {"method": "r²SCAN+U", "program": "dft", "energy_above_hull_meV_per_atom": 0, "magnetic_order": "antiferromagnetic"}, "notes_on_the_results": {"notes": ["Every transition is moved up by 1.29 eV, which makes the least direct gap 2.43 eV, as in HSE06. The band gap in HSE06 is 2.33 eV, and without phonons nothing is absorbed between the two.", "The transition across r²SCAN+U's least direct gap is forbidden or nearly so: its Kane energy 2|p|²/m is under 0.01 eV. No transition at that point up to 3.0 eV higher has a mean Kane energy of 1 eV.", "The polarisations' onsets lie close together: their spread, from where one reaches 1 per μm to where all do, is 0.07 eV.", "Up to 9 eV, the mean ε₂, smoothed, has peaks of 8.2 at 4.0 eV and 8.8 at 5.5 eV.", "The mean index rises by 0.2150 from 656 to 486 nm, for an Abbe number of 8.2, which doesn't count, since the crystal absorbs at or near those wavelengths.", "Sunlight (AM1.5G) offers 8.5 mA/cm² above the band gap of 2.33 eV, of which a film 500 nm thick on a mirror, with no reflection at its front, absorbs 4.6 by direct transitions. With only the radiative loss of a perfect absorber with that gap, a film's efficiency would be 8.5%. That is as uncertain as the absorption near the edge.", "The shift exceeds the gap that it corrects, so the strength of the absorption near the edge is uncertain. Where that absorption is strong, the index is uncertain too, even at long wavelengths. In a magnet one shift for all transitions is crude, and those within an ion's own shell, which colour many such crystals, are missing. If p, d or f levels of Au form a band edge, spin–orbit coupling mixes them, which can brighten a weak or forbidden transition, though not one that parity forbids."]}, "run_times": {"this_property": ["HSE06 single point with band energies (20 atoms, 36 k-points, bands at 6 k-points, spin-polarised): 87 s on 16 vCPUs (AMD EPYC).", "r²SCAN+U single point with independent-particle optics, 2 runs (20 atoms, 144 k-points, spin-polarised): 31 s (1 k-point for the optics, 36 empty bands) and 11 min (68 empty bands) on 16 vCPUs (AMD EPYC).", "Together these used 3.6 vCPU-hours."]}}